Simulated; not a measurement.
{"formula": "K2MgSiSe4", "space_group": "I-42m", "property": "electric field gradients and quadrupole couplings", "method": {"name": "r²SCAN+rVV10", "program": "dft", "known_error": "In our tests on 74 crystals, 83 quadrupole couplings of various elements lay typically 10% from the measured ones, and within 25% four times in five, though small ones can be far off."}, "notes": ["The gradients are for atoms at rest. Vzz is the tensor's principal value of largest size. A coupling is the size of eQVzz/h, for the isotope's tabulated quadrupole moment Q (Stone, IAEA, INDC(NDS)-0833, 2021).", "The remaining notes are on the crystal's structure and ground state.", "The gap in r²SCAN+rVV10 is typically 20 to 30% too narrow, by our tests."], "values": {"sites": {"K": {"Vzz_1e21_V_per_m2": 2.71, "asymmetry": 0.59, "isotope": "39K", "quadrupole_coupling_size_MHz": 3.95, "highest_NQR_line_MHz": 2.09}, "Mg": {"Vzz_1e21_V_per_m2": -1.13, "asymmetry": 0.0, "Vzz_axis": "along c", "isotope": "25Mg", "quadrupole_coupling_size_MHz": 5.43, "highest_NQR_line_MHz": 1.63}, "Si": {"Vzz_1e21_V_per_m2": -0.41, "asymmetry": 0.0}, "Se": {"Vzz_1e21_V_per_m2": 27.3, "asymmetry": 0.23}}}, "structure": {"cell": {"a": 7.957, "c": 6.565}, "sites": [["K", "4c", 0, 0.5, 0], ["Mg", "2a", 0, 0, 0], ["Si", "2b", 0, 0, 0.5], ["Se", "8i", 0.1607, 0.1607, 0.2836]], "relaxed_in": "r²SCAN+rVV10", "starting_structure": "a calculated one, made by putting other elements into a structure from the Materials Project or the Crystallography Open Database and relaxing it with the learned potential PET-OMat"}, "ground_state": {"method": "r²SCAN+rVV10", "program": "dft", "energy_above_hull_meV_per_atom": 0, "magnetic_order": "none"}, "run_times": {"this_property": ["r²SCAN+rVV10 single point with electric field gradients (8 atoms, 192 k-points): 27 s on 4 vCPUs (Intel Xeon)."]}}